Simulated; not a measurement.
{"formula": "Sr2ZnAsP", "space_group": "Cmc2_1", "property": "Seebeck coefficient against doping and temperature", "of": {"carriers": "electrons"}, "method": {"name": "Boltzmann equation at a constant relaxation time, on r²SCAN's bands with spin–orbit coupling and without rVV10", "program": "The DFT code and BoltzTraP2 26.3.1", "known_error": "In our only tests with gaps over 1 eV in r²SCAN, on three oxides and TiCoSb, whose gaps reach 2.2 eV, it fell short of all 14 measured coefficients, typically by a third. Our checks add no k-points between the lines that a note describes, so a value can occasionally be off by several times what they show, above all where many bands cross near an edge, as in a supercell."}, "notes": ["Each mass is that of one parabolic band with as many electrons and the same conductivity or Seebeck coefficient.", "The values without an axis are for grains of all orientations side by side.", "While one sign of carrier conducts, the coefficient depends on how the relaxation time changes with energy, and not on its length. The second set of values has scattering in proportion to the density of states, which in doped crystals missed measurements by more, nearly always falling short, and sometimes had the wrong sign.", "Doping only moves the Fermi level in the static crystal's bands, which is crude at 10²¹ per cm³. Phonon drag and polarons are left out, and whether the crystal can be so doped or so heated isn't calculated."], "caution": "The crystal's structure or ground state is in some doubt; see the notes after the results.", "structure": {"cell": {"a": 4.272, "b": 16.475, "c": 7.34}, "sites": [["Sr", "4a", 0, 0.0316, 0], ["Sr", "4a", 0, 0.2026, 0.3164], ["Zn", "4a", 0, 0.4063, 0.1376], ["As", "4a", 0, 0.1667, 0.7267], ["P", "4a", 0, 0.4394, 0.7967]], "relaxed_in": "r²SCAN+rVV10", "starting_structure": "a calculated one from the Open Quantum Materials Database"}, "values": {"net_doping_per_cm3": [1e+18, 1e+19, 1e+20, 1e+21], "seebeck_coefficient_microvolt_per_K": {"300 K": [-326, -174, -81, -37], "600 K": [-483, -296, -144, -64], "900 K": [-566, -373, -200, -86]}, "seebeck_coefficient_with_scattering_by_density_of_states_microvolt_per_K": {"300 K": [-233, -62, -35, -12], "600 K": [-354, -168, -60, -6], "900 K": [-437, -246, -95, -14]}, "seebeck_coefficient_by_axis_microvolt_per_K": {"a": {"300 K": [-360, -212, -96, -36], "600 K": [-521, -330, -160, -61], "900 K": [-591, -397, -214, -83]}, "b": {"300 K": [-292, -126, -12, -72], "600 K": [-404, -214, -61, -113], "900 K": [-481, -291, -134, -138]}, "c": {"300 K": [-318, -161, -75, -34], "600 K": [-466, -280, -132, -61], "900 K": [-550, -357, -187, -83]}}, "conductivity_over_relaxation_time_1e18_per_ohm_m_s": {"300 K": [0.12, 1.0, 7.3, 45], "600 K": [0.085, 0.81, 6.7, 43], "900 K": [0.069, 0.68, 6.0, 41]}, "conductivity_over_relaxation_time_by_axis_1e18_per_ohm_m_s": {"a": {"300 K": [0.12, 1.2, 13, 92], "600 K": [0.12, 1.3, 12, 88], "900 K": [0.12, 1.2, 11, 84]}, "b": {"300 K": [0.092, 0.7, 2.1, 6.7], "600 K": [0.043, 0.37, 1.7, 7.0], "900 K": [0.024, 0.22, 1.4, 7.4]}, "c": {"300 K": [0.13, 1.1, 6.8, 35], "600 K": [0.087, 0.82, 6.2, 34], "900 K": [0.065, 0.63, 5.4, 33]}}, "undoped_seebeck_coefficient_microvolt_per_K": {"600 K": -282, "900 K": -209}, "undoped_seebeck_coefficient_with_scattering_by_density_of_states_microvolt_per_K": {"600 K": -610, "900 K": -391}, "undoped_seebeck_coefficient_by_axis_microvolt_per_K": {"a": {"600 K": -163, "900 K": -212}, "b": {"600 K": -89, "900 K": 127}, "c": {"600 K": -657, "900 K": -402}}, "undoped_conductivity_over_relaxation_time_1e18_per_ohm_m_s": {"600 K": 6.2e-05, "900 K": 0.0046}, "undoped_conductivity_over_relaxation_time_by_axis_1e18_per_ohm_m_s": {"a": {"600 K": 0.0001, "900 K": 0.0081}, "b": {"600 K": 3.5e-05, "900 K": 0.0022}, "c": {"600 K": 5e-05, "900 K": 0.0037}}, "undoped_carriers_of_each_sign_per_cm3": {"600 K": 460000000000000.0, "900 K": 4.3e+16}, "fermi_level_above_the_conduction_band_bottom_eV": {"300 K": [-0.02, 0.05, 0.17, 0.45], "600 K": [-0.13, -0.01, 0.15, 0.44], "900 K": [-0.28, -0.1, 0.11, 0.43]}, "conductivity_mass_in_electron_masses": {"300 K": [0.24, 0.28, 0.39, 0.63], "600 K": [0.33, 0.35, 0.42, 0.65], "900 K": [0.41, 0.42, 0.47, 0.68]}, "seebeck_mass_in_electron_masses": {"300 K": [0.27, 0.35, 0.61, 1.2], "600 K": [0.46, 0.49, 0.62, 1.1], "900 K": [0.59, 0.61, 0.69, 1.0]}, "highest_power_factor_over_relaxation_time_1e10_W_per_m_K2_s": {"300 K": 6.7, "600 K": 18, "900 K": 32}, "doping_at_that_power_factor_per_cm3": {"300 K": 8e+20, "600 K": 8e+20, "900 K": 7e+20}, "seebeck_coefficient_at_that_power_factor_microvolt_per_K": {"300 K": -42, "600 K": -70, "900 K": -100}, "with_a_coefficient_of_at_least_100_microvolt_per_K": {"highest_power_factor_over_relaxation_time_1e10_W_per_m_K2_s": {"300 K": 5.0, "600 K": 14}, "doping_at_that_power_factor_per_cm3": {"300 K": 6e+19, "600 K": 1e+20}, "seebeck_coefficient_at_that_power_factor_microvolt_per_K": {"300 K": -100, "600 K": -124}}, "gap_of_these_bands_eV": 1.11}, "ground_state": {"method": "r²SCAN+rVV10", "program": "dft", "energy_above_hull_meV_per_atom": 9, "magnetic_order": "none"}, "notes_on_the_results": {"notes": ["The bands have a gap of 1.11 eV, against a gap of 1.13 eV without spin–orbit coupling.", "Within 0.3 eV of their bottom, the conduction bands have minima at Γ (one valley) and at the zone-boundary point k = (0, 1, 0) (one valley, 0.09 eV higher). Here k is in the reciprocal axes of the conventional cell. Valleys with a barrier of under 15 meV between them count as one. Where two bands cross, the interpolation can make the crossing look like a valley.", "The sums count the calculated bands' states within 1.2 eV of the band edges, with BoltzTraP2's limit on the Fermi function's argument (fd._FD_XMAX) set to 60. For the second set, our script finds the mean squared velocity at each energy in bins of 0.005 meV, on up to eight randomly shifted k-meshes.", "BoltzTraP2 interpolated the bands from 267 k-points that symmetry leaves distinct, and misses further points near the edges by about 1 meV. The crystal's lattice planes lie up to 8.2 Å apart, so each k-point near a band edge was put on a line of 16 across the zone, at right angles to those planes. As a check, the sums were repeated with lines of half as many, and with a Fourier series that is smoother from one line to the next, each time with other random shifts. That changes the given tables of Seebeck coefficients and conductivities by 4% or less, with a coefficient's size taken as at least 86 μV/K and at most 500.", "The undoped values hang on the gap, and the coefficient above all on the assumption that electrons and holes have the same relaxation time. At 600 and 900 K they hold only for a perfect crystal, since a real one's defects can outnumber so few carriers. At 300 K so few carriers cross the gap that they aren't given.", "The highest power factor is sought among the dopings of 10¹⁷ to 10²¹ per cm³ that give the coefficient the carriers' own sign, and leave the Fermi level within 0.5 eV of the gap. At 300 and 600 K its coefficient is under 100 μV/K in size, so the carriers' own conduction of heat would leave a poor thermoelectric.", "The remaining notes are on the crystal's structure and ground state.", "Another structure of this formula, one from OQMD in space group Cmc2_1 too but with its atoms arranged differently, lies 9 meV per atom below the crystal.", "At its size, the gap in r²SCAN+rVV10 is typically 20 to 40% too narrow, by our tests, and can be under half the real one."]}, "run_times": {"this_property": ["r²SCAN single point, 2 runs (10 atoms): 12 s (40 k-points) and 18 s (160 k-points) on 4 vCPUs (AMD EPYC).", "r²SCAN single point with band energies, 2 runs (10 atoms, 40 k-points): 11 s (bands at 8 k-points) and 24 s (bands at 66 k-points) on 4 vCPUs (AMD EPYC).", "r²SCAN+SOC single point with band energies, 3 runs (10 atoms, 40 k-points): from 33 s (bands at 37 k-points) to 38 s (bands at 61 k-points) on 16 vCPUs (Intel Xeon), summing to 1.7 min.", "r²SCAN+SOC single point with band energies (10 atoms, 40 k-points, bands at 149 k-points): 4.6 min on 4 vCPUs (Intel Xeon).", "BoltzTraP2, band interpolation and Boltzmann transport, 3 runs (10 atoms, 18 bands): from 40 s to 42 s (both of those: 267 irreducible k-points) on 4 vCPUs (Intel Xeon), summing to 2.1 min.", "BoltzTraP2, band interpolation and search for valleys (10 atoms, 18 bands, 124 irreducible k-points): 4 s on 4 vCPUs (AMD EPYC).", "Together these used 59 vCPU-minutes."]}}